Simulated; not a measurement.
{"subject": "A step of wet etching: the Si–F bond of Si(OH)₃–F, attacked in water by H₃O⁺ (hydrolysis), with no further water molecules", "context": "The molecule can be a dissolved product of etching. The etchant is met in acid baths. Clusters and etchants are crossed systematically, so this needn't be a workable etch, and one step's rate isn't a film's etch rate.", "cluster_smiles": "O[Si:1](O)(O)[F:2]", "etchant_smiles": "[OH3+:3]", "numbered_atoms": "1 is the centre, 2 leaves it, and 3 or an atom like it attacks. Protons on N, O, S and halogens are free to move, so the names are of the starting forms.", "total_charge": 1, "method": {"search": "A learned potential (OrbMol-v2), with a correction for the solvent that we fitted to DFT, searched at random for the complexes, intermediates and saddles, with protons passing directly or by way of the other molecules. It kept only paths on which the named etchant breaks the named bond, though a water may bind the centre too, and which leave the cluster's other bonds whole. So an attack by another of the molecules, on another bond or on a capping group may be faster. Most of that search ran on a quicker network that we taught to copy the potential, which then refined the lowest. All structures are closed shells, so no path by way of radicals, or of the solid's own electrons and holes, was searched.", "structures_and_vibrations": "B3LYP-D4 in PySCF, in a C-PCM continuum of water with SMD's radii (but at least 2 Å for metals), then converged the lowest candidates, followed each saddle downhill to both its ends by relaxations in short steps, and gave the vibrations, by differences of its forces. Its basis is def2-SVP on H to F, and def2-TZVP on heavier atoms without the main groups' f functions, with diffuse functions on N, chalcogens and halogens. Every structure, vibration and energy here is from DFT or beyond. ", "energies": "Final energies are single points by PySCF, in the def2-TZVPD basis with density fitting, in SMD's continuum of water at 25 °C, with SMD18's radii for Br and I and at least 2 Å for each metal. Elements past Kr have def2's scalar-relativistic core potentials, and there is no other relativity, no spin–orbit coupling and no counterpoise correction. The second continuum is C-PCM, with 1.2 times the van der Waals radii (1.32 Å for H, and at least 2.4 Å for metals) and no surface tensions. The values in a vacuum are on the same structures. There most ions with two or more negative charges don't bind their last electrons, which only the basis holds in. CCSD(T) is a composite estimate of its basis limit in a vacuum, with ωB97M-V's solvation energy added: Hartree–Fock in quadruple zeta, MP2's correlation extrapolated from triple and quadruple zeta (both by PySCF), and Psi4's DLPNO-CCSD(T) less its local MP2 in triple zeta, with its normal cut-offs, but for a tight one on pairs and looser ones on triples. The bases are jun-cc-pV(n+d)Z for H, B to F and Al to Cl, cc-pwCVnZ for the d block, and aug-cc-pwCVnZ less its highest diffuse shell for the heavier p block, with core potentials from Cu on. The d block's outer cores and the heavier p block's d shells are correlated, and other cores are frozen. On 14 small reactions of ours, the local approximation was 0.014 eV (0.6% of their mean size) from canonical CCSD(T) on average, and at most 0.04 eV (3%), and bound every complex a little too weakly.", "charges_and_bond_orders": "Charges, Wiberg's bond orders (both in intrinsic atomic orbitals) and frontier levels are ωB97M-V's in SMD. Atoms are numbered by their lines in that point's own structure, and angles are in degrees.", "free_energies": "A free energy adds to each method's energy the zero-point and thermal terms of a rigid rotor and harmonic oscillator, with Grimme's free-rotor entropy for soft modes, at 1 mol/L. Each state is the lowest arrangement that was found for it, with no symmetry number or entropy of conformers, so values are for one bond. Changes of conformer and of hydrogen bonds, the moves of protons away from an intermediate's centre or within the reactants' and products' complexes, and a metal's uptake of water are all taken to be fast.", "barriers_and_rates": "The barrier is the largest rise in free energy along the path, from the separate reactants, their complex, or any intermediate that is reached before that rise's top. B3LYP-D4, with estimated thermal terms, judges which minima off the path are so reached. But where such a minimum seemed deep enough to raise the barrier, and its way in lay within about 30 kJ/mol of that top, ωB97M-V at 25 °C settles it for all methods. Every method's barrier is along the path that is lowest by ωB97M-V, which needn't be its own lowest. Rates are Eyring's, with no tunnelling or recrossing. The continuum is that of pure water at 25 °C at every temperature, which is a rough stand-in for a hot or concentrated bath, and its own entropy is counted in the energy. Bringing molecules together costs a gas's entropy here, so a barrier from the separate reactants probably grows too fast with temperature, by roughly 15 kJ/mol in 100 K, and these rates give no reliable activation energy."}, "known_errors": "These calculations missed their check against measurements, in every method. On 31 measured rates of molecules in water, ωB97M-V's barriers are 13 kJ/mol (17%) off on average, which is over a hundredfold in rate. It orders 49 of 53 clearly different pairs of molecules' rates rightly, but its differences are about as far off as the measured ones are large. Against 19 etch rates of Si, Ge and their compounds, each taken as one site's barrier, it's 27 kJ/mol (30%) off, and orders only 16 of 21 clear pairs rightly, so it doesn't predict selectivities. Its 22 activation energies are 30 kJ/mol (51%) too low on average. No molecule tested an oxidation, fluoride's attack on Si, or any bond of Si or Ge but Si–O, and nothing tested HfO₂, ZrO₂, a low-k film or any III–V compound but AlN. The continuum alone hydrates a small ion too weakly, so with few waters the separate reactants lie too high, by tens of kJ/mol where there are none, and the levels above them are too low. The barrier can still be much higher, with so little water to carry a proton or hydrate the group that leaves. Water's own path also runs in such a bath, so a barrier above water's doesn't mean that this etchant slows the step. In our own tests, three new searches in place of the one, with an earlier and less thorough way of following them up, moved 102 barriers by 4 kJ/mol (6%) on average, 13 of them by over 10, and by at most 26. Converging and vibrating the structures again in a triple-zeta basis on every atom moved 21 smaller cases' barriers by 1.2 kJ/mol (1.4%) on average, and by at most 4. The forces leave out the grid's response. Adding it, on a finer grid, moved 34 structures' free energies by 0.3 kJ/mol on average (0.4% of a typical barrier), and by at most 3.", "separate_reactants": {"about": "The zero of every level is the cluster alone at 1 mol/L, and the etchant together with its waters at 1 mol/L, each in the continuum.", "cluster": {"centre": "Si2", "centre's_charge": 2.03, "centre's_neighbours": [{"atoms": "Si2–F5", "group": "F, which leaves", "length_ang": 1.612, "bond_order": 0.62, "charge": -0.59, "hydrogen_bonds_accepted": 0}, {"atoms": "Si2–O1", "group": "OH", "length_ang": 1.621, "bond_order": 0.77, "charge": -0.91, "hydrogen_bonds_accepted": 0, "angle_from_the_leaving_atom": 109}, {"atoms": "Si2–O3", "group": "OH", "length_ang": 1.624, "bond_order": 0.77, "charge": -0.92, "hydrogen_bonds_accepted": 0, "angle_from_the_leaving_atom": 107}, {"atoms": "Si2–O4", "group": "OH", "length_ang": 1.617, "bond_order": 0.77, "charge": -0.91, "hydrogen_bonds_accepted": 0, "angle_from_the_leaving_atom": 111}], "highest_filled_eV": -11.903, "lowest_empty_eV": 0.567}, "etchant_with_its_waters": {"molecules": "H₃O⁺", "highest_filled_eV": -15.674}}, "mechanism": "associative: the centre takes a new group, and the bond breaks afterwards", "lowest_path_found": [{"point": "the reactants' complex", "molecules": "SiH₃O₃F + H₃O⁺", "free_energy_at_25_C_kJ_per_mol": {"ωB97M-V": 5.2, "PBE0-D3(BJ)": -0.9, "r²SCAN-D4": 0.2, "LC-ωPBE-D3(BJ)": 3.6, "CCSD(T)": 6.8, "ωB97M-V in C-PCM": -3.9}, "energy_without_thermal_terms_by_ωB97M-V_kJ_per_mol": -33.3, "centre": "Si2", "centre's_charge": 2.04, "centre's_neighbours": [{"atoms": "Si2–F5", "group": "F, which leaves", "length_ang": 1.6, "bond_order": 0.63, "charge": -0.58, "hydrogen_bonds_accepted": 0}, {"atoms": "Si2–O1", "group": "OH", "length_ang": 1.615, "bond_order": 0.79, "charge": -0.9, "hydrogen_bonds_accepted": 0, "angle_from_the_leaving_atom": 103}, {"atoms": "Si2–O3", "group": "OH", "length_ang": 1.644, "bond_order": 0.69, "charge": -0.85, "hydrogen_bonds_accepted": 1, "angle_from_the_leaving_atom": 109}, {"atoms": "Si2–O4", "group": "OH", "length_ang": 1.613, "bond_order": 0.79, "charge": -0.91, "hydrogen_bonds_accepted": 0, "angle_from_the_leaving_atom": 111}]}, {"point": "saddle 1", "what": "Between the two ends of its descents, Si2–O6 forms and H11 moves from O6 to O3.", "unstable_mode_per_cm": "134i", "that_mode_mostly_changes": ["O6–H11", "Si2–O6"], "free_energy_at_25_C_kJ_per_mol": {"ωB97M-V": 51.4, "PBE0-D3(BJ)": 53.2, "r²SCAN-D4": 51.7, "LC-ωPBE-D3(BJ)": 54.0, "CCSD(T)": 54.2, "ωB97M-V in C-PCM": 38.5}, "energy_without_thermal_terms_by_ωB97M-V_kJ_per_mol": 14.4, "centre": "Si2", "centre's_charge": 2.03, "centre's_neighbours": [{"atoms": "Si2–F5", "group": "F, which leaves", "length_ang": 1.599, "bond_order": 0.62, "charge": -0.59, "hydrogen_bonds_accepted": 0}, {"atoms": "Si2–O1", "group": "OH", "length_ang": 1.604, "bond_order": 0.82, "charge": -0.89, "hydrogen_bonds_accepted": 0, "angle_from_the_leaving_atom": 103}, {"atoms": "Si2–O3", "group": "OH₂", "length_ang": 1.744, "bond_order": 0.5, "charge": -0.66, "hydrogen_bonds_accepted": 0, "angle_from_the_leaving_atom": 94}, {"atoms": "Si2–O4", "group": "OH", "length_ang": 1.604, "bond_order": 0.82, "charge": -0.89, "hydrogen_bonds_accepted": 0, "angle_from_the_leaving_atom": 103}, {"atoms": "Si2–O6", "group": "OH₂", "length_ang": 2.429, "bond_order": 0.15, "charge": -0.75, "hydrogen_bonds_accepted": 0, "angle_from_the_leaving_atom": 168}], "other_changing_bonds": [{"atoms": "O6–H11", "length_ang": 2.187, "bond_order": 0}], "other_imaginary_modes_counted_as_real_per_cm": ["38i"]}, {"point": "intermediate 1", "what": "an adduct", "molecules": "SiH₆O₄F⁺", "free_energy_at_25_C_kJ_per_mol": {"ωB97M-V": 28.4, "PBE0-D3(BJ)": 29.5, "r²SCAN-D4": 28.1, "LC-ωPBE-D3(BJ)": 28.8, "CCSD(T)": 31.1, "ωB97M-V in C-PCM": 13.9}, "energy_without_thermal_terms_by_ωB97M-V_kJ_per_mol": -19.6, "centre": "Si2", "centre's_charge": 1.99, "centre's_neighbours": [{"atoms": "Si2–F5", "group": "F, which leaves", "length_ang": 1.611, "bond_order": 0.62, "charge": -0.58, "hydrogen_bonds_accepted": 0}, {"atoms": "Si2–O1", "group": "OH", "length_ang": 1.624, "bond_order": 0.77, "charge": -0.91, "hydrogen_bonds_accepted": 0, "angle_from_the_leaving_atom": 116}, {"atoms": "Si2–O3", "group": "OH₂", "length_ang": 1.886, "bond_order": 0.4, "charge": -0.67, "hydrogen_bonds_accepted": 0, "angle_from_the_leaving_atom": 91}, {"atoms": "Si2–O4", "group": "OH", "length_ang": 1.624, "bond_order": 0.78, "charge": -0.91, "hydrogen_bonds_accepted": 0, "angle_from_the_leaving_atom": 116}, {"atoms": "Si2–O6", "group": "OH₂", "length_ang": 1.884, "bond_order": 0.4, "charge": -0.67, "hydrogen_bonds_accepted": 0, "angle_from_the_leaving_atom": 91}]}, {"point": "saddle 2", "what": "Between the two ends of its descents, Si2–F5 breaks and H11 moves from O6 to F5.", "unstable_mode_per_cm": "1074i", "that_mode_mostly_changes": ["F5–H11", "O6–H11"], "free_energy_at_25_C_kJ_per_mol": {"ωB97M-V": 140.1, "PBE0-D3(BJ)": 136.2, "r²SCAN-D4": 133.5, "LC-ωPBE-D3(BJ)": 136.3, "CCSD(T)": 153.4, "ωB97M-V in C-PCM": 125.0}, "energy_without_thermal_terms_by_ωB97M-V_kJ_per_mol": 106.8, "centre": "Si2", "centre's_charge": 1.99, "centre's_neighbours": [{"atoms": "Si2–F5", "group": "F, which leaves", "length_ang": 2.054, "bond_order": 0.26, "charge": -0.55, "hydrogen_bonds_accepted": 1}, {"atoms": "Si2–O1", "group": "OH", "length_ang": 1.608, "bond_order": 0.82, "charge": -0.89, "hydrogen_bonds_accepted": 0, "angle_from_the_leaving_atom": 92}, {"atoms": "Si2–O3", "group": "OH", "length_ang": 1.607, "bond_order": 0.81, "charge": -0.89, "hydrogen_bonds_accepted": 0, "angle_from_the_leaving_atom": 92}, {"atoms": "Si2–O4", "group": "OH₂", "length_ang": 1.78, "bond_order": 0.47, "charge": -0.66, "hydrogen_bonds_accepted": 0, "angle_from_the_leaving_atom": 168}, {"atoms": "Si2–O6", "group": "OH₂", "length_ang": 1.699, "bond_order": 0.59, "charge": -0.78, "hydrogen_bonds_accepted": 0, "angle_from_the_leaving_atom": 70}], "other_changing_bonds": [{"atoms": "F5–H11", "length_ang": 1.168, "bond_order": 0.38}, {"atoms": "O6–H11", "length_ang": 1.222, "bond_order": 0.39}]}, {"point": "the products' complex", "molecules": "SiH₅O₄⁺ + HF", "free_energy_at_25_C_kJ_per_mol": {"ωB97M-V": 84.2, "PBE0-D3(BJ)": 79.1, "r²SCAN-D4": 84.4, "LC-ωPBE-D3(BJ)": 81.4, "CCSD(T)": 86.4, "ωB97M-V in C-PCM": 68.9}, "energy_without_thermal_terms_by_ωB97M-V_kJ_per_mol": 52.2, "centre": "Si2", "centre's_charge": 2.03, "centre's_neighbours": [{"atoms": "Si2–F5", "group": "FH, which leaves", "length_ang": 3.802, "bond_order": 0, "charge": -0.55, "hydrogen_bonds_accepted": 0}, {"atoms": "Si2–O1", "group": "OH", "length_ang": 1.619, "bond_order": 0.76, "charge": -0.85, "hydrogen_bonds_accepted": 1}, {"atoms": "Si2–O3", "group": "OH", "length_ang": 1.598, "bond_order": 0.83, "charge": -0.89, "hydrogen_bonds_accepted": 0}, {"atoms": "Si2–O4", "group": "OH", "length_ang": 1.598, "bond_order": 0.83, "charge": -0.89, "hydrogen_bonds_accepted": 0}, {"atoms": "Si2–O6", "group": "OH₂", "length_ang": 1.748, "bond_order": 0.5, "charge": -0.67, "hydrogen_bonds_accepted": 0}], "imaginary_modes_counted_as_real_per_cm": ["50i"]}], "barrier": {"at_25_C_kJ_per_mol": {"ωB97M-V": 140.1, "PBE0-D3(BJ)": 137.1, "r²SCAN-D4": 133.5, "LC-ωPBE-D3(BJ)": 136.3, "CCSD(T)": 153.4, "ωB97M-V in C-PCM": 128.9}, "range_over_the_methods_kJ_per_mol": 24.5, "that_range_as_percent_of_ωB97M-V's_barrier": 17, "by_ωB97M-V_it_runs": "from the separate reactants to saddle 2", "its_parts_by_ωB97M-V_kJ_per_mol": {"energy_in_a_vacuum": -19.8, "the_continuum": 126.6, "zero_point_energy": -4.2, "thermal_enthalpy": -2.6, "minus_T_times_entropy": 40.1}, "the_same_rise_by_the_structures'_B3LYP-D4_kJ_per_mol": 146.2}, "rates": [{"celsius": 25, "barrier_by_ωB97M-V_kJ_per_mol": 140.1, "log10_of_the_rate_per_second_with_1_mol_per_L_of_etchant": {"ωB97M-V": -11.8, "PBE0-D3(BJ)": -11.2, "r²SCAN-D4": -10.6, "LC-ωPBE-D3(BJ)": -11.1, "CCSD(T)": -14.1, "ωB97M-V in C-PCM": -9.8}, "log10_of_the_dilute_rate_constant_from_the_separate_reactants_by_ωB97M-V_L_per_mol_s": -11.8}, {"celsius": 80, "barrier_by_ωB97M-V_kJ_per_mol": 147.4, "log10_of_the_rate_per_second_with_1_mol_per_L_of_etchant": {"ωB97M-V": -8.9, "PBE0-D3(BJ)": -8.4, "r²SCAN-D4": -8.0, "LC-ωPBE-D3(BJ)": -8.4, "CCSD(T)": -10.9, "ωB97M-V in C-PCM": -6.7}}, {"celsius": 160, "barrier_by_ωB97M-V_kJ_per_mol": 157.9, "log10_of_the_rate_per_second_with_1_mol_per_L_of_etchant": {"ωB97M-V": -6.1, "PBE0-D3(BJ)": -5.6, "r²SCAN-D4": -5.3, "LC-ωPBE-D3(BJ)": -5.6, "CCSD(T)": -7.7, "ωB97M-V in C-PCM": -4.3}}], "net_reaction": {"about": "That bond's reaction with the neutral reagent, between separate molecules in the continuum with no explicit water, each at 1 mol/L but for water, which is pure. Against eight measured equilibria, ωB97M-V's net reactions are 28 kJ/mol (109%) too favourable for the four in which HF replaces a borate's OH, and 6 (47%) off on average for the rest. Against the NBS tables (Wagman et al., J. Phys. Chem. Ref. Data 11, Suppl. 2, 1982), ωB97M-V in SMD hydrates a lone HF 14 kJ/mol (43%) too weakly, and a water 4 kJ/mol (16%) too strongly, which by itself makes the side with HF too high.", "smiles": "O + O[Si](O)(O)F >> F + O[Si](O)(O)O", "free_energy_at_25_C_kJ_per_mol": {"ωB97M-V": 34.2, "PBE0-D3(BJ)": 32.8, "r²SCAN-D4": 36.2, "LC-ωPBE-D3(BJ)": 33.0, "CCSD(T)": 35.1, "ωB97M-V in C-PCM": 31.8}, "energy_without_thermal_terms_by_ωB97M-V_kJ_per_mol": 40.0}, "starts_in_the_search": 15177, "series": ["Si–F, with OH or F on the centre, in which what changes is the number of F groups on the centre", "Si–F, with OH or OSiH₃ on the centre, in which what changes is the number of OSiH₃ groups on the centre", "Si(OH)₃–F with each etchant"], "structures_ang": {"the separate cluster": ["O -1.087 -1.129 0.441", "Si -0.142 0.113 -0.001", "O 1.451 -0.195 -0.054", "O -0.678 0.520 -1.471", "F -0.366 1.325 1.038", "H -0.945 -1.585 1.284", "H 1.980 -0.239 0.757", "H -0.212 1.190 -1.994"], "the reactants' complex": ["O 1.049 -2.341 -0.300", "Si 0.166 -1.215 0.448", "O -0.543 -0.141 -0.577", "O 0.925 -0.249 1.492", "F -0.982 -2.061 1.173", "O -0.665 2.366 -0.328", "H 1.844 -2.097 -0.801", "H -0.985 -0.443 -1.388", "H 1.456 -0.608 2.220", "H -0.070 2.787 -0.981", "H -1.575 2.672 -0.516", "H -0.621 1.330 -0.443"], "saddle 1": ["O 0.888 0.715 1.471", "Si -0.297 0.830 0.396", "O 0.264 0.772 -1.254", "O -1.755 0.191 0.590", "F -0.597 2.401 0.362", "O 0.301 -1.486 -0.030", "H 1.220 -0.148 1.763", "H 0.312 1.539 -1.862", "H -1.869 -0.762 0.727", "H 1.199 -1.856 -0.002", "H 0.581 -0.060 -1.664", "H -0.248 -2.136 -0.497"], "intermediate 1": ["O -0.885 -0.873 0.992", "Si 0.070 0.008 0.018", "O 0.444 -1.597 -0.898", "O -0.363 0.770 -1.349", "F 1.616 0.139 0.454", "O -0.342 1.607 0.925", "H -1.442 -0.433 1.652", "H 0.358 -2.436 -0.407", "H -0.415 0.272 -2.180", "H 0.002 1.762 1.825", "H 1.234 -1.666 -1.467", "H -0.278 2.448 0.434"], "saddle 2": ["O 1.281 1.066 -0.400", "Si 0.008 0.237 0.128", "O -0.934 0.669 1.357", "O 1.005 -0.856 1.119", "F -1.232 1.154 -1.228", "O -0.683 -0.931 -0.895", "H 1.173 1.735 -1.095", "H -1.742 1.181 1.199", "H 1.906 -1.143 0.868", "H -0.201 -1.646 -1.350", "H -1.204 0.012 -1.472", "H 0.624 -1.480 1.767"], "the products' complex": ["O -0.590 0.874 -0.676", "Si 0.095 -0.469 -0.084", "O -0.832 -0.876 1.152", "O 0.616 -1.557 -1.132", "F -2.531 2.250 0.326", "O 1.650 -0.041 0.590", "H -0.249 1.313 -1.475", "H -0.682 -1.669 1.690", "H 0.060 -1.958 -1.820", "H 1.772 0.565 1.350", "H 2.502 -0.165 0.119", "H -1.811 1.733 -0.039"]}, "run_times": ["search by a learned potential (OrbMol-v2) plus a model of solvation (12 atoms): 814 s on 16 vCPUs (Intel Xeon).", "convergence of saddles, with the descents to their ends, by B3LYP-D4 in C-PCM water, in PySCF, 2 runs (12 atoms): 191 to 244 s each on 4 vCPUs (AMD EPYC).", "relaxation of the lowest candidates by B3LYP-D4 in C-PCM water, in PySCF, 8 runs (2 to 12 atoms): 12 to 246 s each on 4 vCPUs (AMD EPYC).", "vibrations by B3LYP-D4 in C-PCM water, in PySCF, 10 runs (2 to 12 atoms): 7 to 267 s each on 4 vCPUs (AMD EPYC, Intel Xeon).", "search by a learned potential (OrbMol-v2) plus a model of solvation, 5 runs (2 to 9 atoms): 10 to 208 s each on 4 vCPUs (AMD EPYC).", "def2-TZVPD single points in PySCF, in four functionals in SMD water, and in ωB97M-V also in C-PCM and a vacuum, 10 runs (2 to 12 atoms): 11 to 251 s each on 4 vCPUs (AMD EPYC, Intel Xeon)."]}